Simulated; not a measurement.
{"formula": "KScSnBr6", "space_group": "P-31c", "property": "effective masses", "method": {"name": "r²SCAN+rVV10 without spin–orbit coupling or phonons, as the bare bands' conductivity masses, averaged over each edge's carriers at 300 K", "program": "The DFT code and BoltzTraP2 26.3.1"}, "notes": ["A carrier's mass is the harmonic mean over directions.", "The distance to the next band is the least at one k-point, among the states within 0.1 eV of the edge.", "Spin–orbit coupling on its heavy atoms can change the masses markedly.", "Values are capped at 50 mₑ. A heavier mass is only rough, and the interpolation's noise can make it far too light.", "Coordinates of k are in the reciprocal axes of the conventional cell.", "The remaining notes are on the crystal's structure and ground state.", "The gap of a halide in r²SCAN+rVV10 is typically 25 to 35% too narrow, by our tests."], "caution": "Some of these results are doubtful; see the notes after them.", "structure": {"cell": {"a": 7.326, "c": 13.312}, "sites": [["K", "2b", 0, 0, 0], ["Sc", "2c", "1/3", "2/3", 0.25], ["Sn", "2d", "2/3", "1/3", 0.25], ["Br", "12i", 0.0313, 0.3818, 0.1331]], "relaxed_in": "r²SCAN+rVV10", "starting_structure": "a calculated one from the Alexandria database"}, "values": {"electron_mass_mₑ": 27, "electron_masses_by_direction_mₑ": {"in the ab plane": 21, "along c": "over 50"}, "electron_density_of_states_mass_mₑ": 29, "effective_density_of_conduction_states_at_300_K_per_cm3": 3.9e+21, "conduction_bottom_at": "near k = (0.39, −0.19, 0.05)", "distance_to_the_next_conduction_band_eV": 0.0, "hole_mass_mₑ": 8.6, "hole_masses_by_direction_mₑ": {"in the ab plane": 7.6, "along c": 11}, "hole_density_of_states_mass_mₑ": 14, "effective_density_of_valence_states_at_300_K_per_cm3": 1.3e+21, "valence_top_at": "near k = (0.39, −0.19, 0.05)", "distance_to_the_next_valence_band_eV": 0.0}, "ground_state": {"method": "r²SCAN+rVV10", "program": "dft", "energy_above_hull_meV_per_atom": 29, "magnetic_order": "none"}, "notes_on_the_results": {"notes": ["Electrons, whose edge lies at a point near k = (0.39, −0.19, 0.05): 20.9 mₑ in the ab plane and 62 along c, with a harmonic mean of 26.8. Their density-of-states mass, with all bands and valleys, is 29.1 mₑ. At the edge's own wavevector, the next band lies 0.01 eV higher. Among the states within 0.1 eV of the edge, that vertical distance falls to zero.", "The interpolation failed our checks on a uniform k-mesh of 144 points, so these masses are from one of 320, with any finer points near the band edges."], "on_the_method": {"known_error": "We have no test on bands as narrow as its electrons' and holes', whose masses depend strongly on the functional, and whose real carriers often hop as small polarons."}}, "run_times": {"this_property": ["r²SCAN+rVV10 single point with band energies, 9 runs (18 atoms, 32 k-points): from 7 s (bands at 40 k-points) to 67 s (bands at 320 k-points) on 16 vCPUs, summing to 5.5 min.", "r²SCAN+rVV10 single point with band energies, 2 runs (18 atoms, 32 k-points, bands at 2 k-points): 20 to 23 s each on 4 vCPUs (Intel Xeon).", "BoltzTraP2, band interpolation and Boltzmann transport, 2 runs (18 atoms, 8 bands): 5 s (88 irreducible k-points) and 6 s (283 irreducible k-points) on 4 vCPUs (AMD EPYC).", "Together these used 91 vCPU-minutes."]}}